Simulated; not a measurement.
{"step": "CHC(O)O* → CO2* + CH*", "face": "Rh(111)", "about": "Part of a network of reactions for the thermal atomic layer deposition of Rh on itself. The slab was cut from the crystal at rev-vdW-DF2's lattice (a = 3.811 Å), and is 6.6 Å thick, with its lowest 50% of atoms held. In rev-vdW-DF2's tests of this slab with Cl, CO and an adatom, a finer k-mesh than the energies' moved an energy of adsorption by up to 0.01 eV (0.6%), a wider cell (where the site was the same) by 0.04 eV (2.1%), and more held layers by 0.06 eV (3.0%), where the percentages are of those energies' mean size. The clean slab has no moment in rev-vdW-DF2, but r²SCAN+rVV10 has a magnetic state that is 3 meV an atom lower, which isn't used.", "method": "Plane-wave PAW DFT in our DFT code. rev-vdW-DF2 made the structures and vibrations, from starts that learned potentials proposed, and r²SCAN+rVV10, optB88-vdW and RPBE are single points on those structures. optB88-vdW is close kin to rev-vdW-DF2, so their agreement shows little, and RPBE has no dispersion, so it binds large fragments too weakly. A star marks what is adsorbed. Each fragment is alone in its cell on a clean face, where a film that grows is crowded and rough. Energies are electronic, with no zero-point energy unless they say so. The slab is Rh64, with its lowest 32 atoms held, in a cell of 1.01 nm² by 22.5 Å, with a dipole correction. Its k-mesh is 2×2 shifted for structures and 3×3 shifted for energies, which are extrapolated from a Gaussian smearing of 0.2 eV. Each energy had a search for lower electronic states. rev-vdW-DF2's also tested for a magnet, and the other methods have spin only where it found one. Wavenumbers are with the slab held still, so by the reduced mass the stretch of a bond to one of its atoms is too low, by up to about half where that atom is much the lighter. Reactants and products are each at their lowest found, and apart, from runs that aren't among those timed here. Atoms count as bonded within 1.22 times the sum of their covalent radii plus 0.1 Å, and hollows of different stacking aren't told apart.", "search": "The learned potential PET-MAD began 18 scans and 40 guesses with the bonds half made, and refined the lowest, which it also tried at 24 other places. Another learned potential climbed from 32 copies of the lowest tops. DFT tried 3 of the lowest paths, and a lower one may exist. Moves between sites and conformers are taken to be faster than the step. One calculator jumped between all these structures, which is the likely cause of any warning on its trajectory's energy.", "known_errors": ["Against 15 barriers of small molecules on Ru, Rh, Ir and NiAl, derived from measurements (three are those of functionals that match molecular beams, one of them RPBE), the mean absolute error was 0.41 eV (46% of the mean size) in rev-vdW-DF2, 0.50 (55%) in r²SCAN+rVV10, 0.35 (39%) in optB88-vdW and 0.16 (18%) in RPBE. On average rev-vdW-DF2 put the 7 from the gas 0.56 eV (77%) too low, the 5 splittings on the surface 0.29 eV (31%) too low and the 3 recombinations 0.28 eV (22%) too high. In rev-vdW-DF2, 29 differences between them of over 0.2 eV (0.87 on average) were 58% off, and 86% had the right sign. So rev-vdW-DF2 missed our pass mark (0.2 eV and 25%, with differences under 50% off and 85% right in sign). RPBE met it. Trends between faces are barely tested. No measured case had a halogen, a precursor or a large ligand, or was on Mo or a silicide.", "A random 162 steps were searched again on PET-MAD alone, about three times as hard and from another seed. In rev-vdW-DF2 its top was over 0.1 eV lower (about 14% of a typical barrier) in 24, and that much higher in 11. Only 10 of the lower ones were converged saddles that lead to the products, and those were at most 0.5 eV lower.", "As a test of the program alone, VASP made r²SCAN+rVV10 single points on the same structures for 1099 steps of smaller fragments without spin. Its barriers differed from our DFT code's by a mean 0.004 eV (0.6% of their mean size), and by at most 0.03."], "outcome": "The top is a saddle that was converged on DFT's forces, with a negative curvature along its mode. DFT relaxations from its two sides gave the structures before and after it. Those could stop at 0.05 eV/Å, so either may be a shelf and no true minimum.", "top_above_the_reactants_eV": {"rev-vdW-DF2": 0.37, "r²SCAN+rVV10": 0.36, "optB88-vdW": 0.42, "RPBE": 0.46, "range": "0.10 eV, 25% of their mean size (0.06 eV without RPBE)"}, "reaction_energy_eV": {"rev-vdW-DF2": -0.69, "r²SCAN+rVV10": -0.69, "optB88-vdW": -0.7, "RPBE": -1.02, "range": "0.33 eV, 43% of their mean size (0.01 eV without RPBE)", "signs": "agree"}, "rates": {"about": "By transition-state theory, at kT/h over the highest in free energy of the top and the two sides, with no tunnelling, diffusion or count of equivalent paths. Where two fragments meet, a constant is per site, and is to be multiplied by both coverages. The adsorbate's atoms vibrate harmonically on a rigid slab, with imaginary modes and those under 50 cm⁻¹ raised to that, which understates the entropy of what is loosely bound.", "°C": [200, 300, 400], "forward": {"rev-vdW-DF2_zero_point_change_to_the_top_eV": -0.07, "rev-vdW-DF2_prefactor_over_the_top_at_300_°C_per_s": "6.2e+12", "log10_rate_constant_per_s": {"rev-vdW-DF2": [9.6, 10.2, 10.7], "r²SCAN+rVV10": [9.7, 10.3, 10.7], "optB88-vdW": [9.0, 9.7, 10.2], "RPBE": [8.6, 9.4, 9.9], "range": [1.1, 0.9, 0.8], "range_without_RPBE": [0.7, 0.6, 0.5]}}, "backward": {"rev-vdW-DF2_zero_point_change_to_the_top_eV": -0.04, "rev-vdW-DF2_prefactor_over_the_top_at_300_°C_per_s": "5.4e+10", "log10_rate_constant_per_s": {"rev-vdW-DF2": [0.0, 1.8, 3.1], "r²SCAN+rVV10": [0.1, 1.9, 3.2], "optB88-vdW": [-0.7, 1.3, 2.7], "RPBE": [-4.6, -1.9, -0.1], "range": [4.7, 3.8, 3.3], "range_without_RPBE": [0.8, 0.6, 0.5]}}}, "in_rev-vdW-DF2": {"apart": {"CHC(O)O*": "C to 2 Rh; O to 1 Rh", "CH*": "C to 3 Rh", "CO2*": "no bond to the slab"}, "along_the_path": {"before": {"eV_against_the_top_on_the_structures_mesh": -0.32, "parting_C1–C3_Å": 1.51, "bonded": "C to 2 Rh; O to 1 Rh"}, "top": {"eV_against_the_top_on_the_structures_mesh": 0.0, "parting_C1–C3_Å": 1.77, "bonded": "C to 3 Rh; C to 1 Rh; O to 1 Rh"}, "after": {"eV_against_the_top_on_the_structures_mesh": -0.89, "parting_C1–C3_Å": 2.68, "bonded": "C to 3 Rh; C to 1 Rh; O to 1 Rh"}}, "at_the_top": {"bonds_to_the_slab_Å": {"C1–Rh(s)": [1.98, 2.04, 2.14], "C3–Rh(s)": [2.39], "O4–Rh(s)": [2.06]}, "own_bonds_Å": {"C1–H2": 1.11, "C1–C3": 1.77, "C3–O4": 1.29, "C3–O5": 1.21}, "bader_charge_e": -0.73, "bader_charges_e": {"C1": -0.4, "H2": 0.12, "C3": 1.64, "O4": -1.02, "O5": -1.07}, "work_function_eV": {"clean": 5.43, "with_it": 5.96}, "d_band_centre_of_the_bonded_atoms_when_clean_eV": -1.77, "largest_move_of_a_slab_atom_Å": 0.1, "wavenumbers_cm-1": "436i 83 120 144 263 302 398 477 569 633 662 904 1069 1684 2875", "structure_Å": "C1 0.00 0.00 1.36; H2 -0.69 -0.17 2.22; C3 1.52 -0.07 2.27; O4 2.32 0.92 2.05; O5 1.50 -0.86 3.18; Rh(s) -0.13 1.50 0.07; Rh(s) 1.26 -0.94 0.06; Rh(s) -1.45 -0.90 0.07; Rh(s) 2.60 1.44 0.07"}}, "run_times": ["a search for a fragment's poses with the learned potential PET-MAD (69 atoms): 196 s on 16 vCPUs (AMD EPYC).", "a search for a step's saddles with the learned potential PET-MAD (69 atoms): 645 s on 16 vCPUs (AMD EPYC).", "rev-vdW-DF2 search for a saddle and its ends in our DFT code, with the learned potential PET-MAD choosing the steps (69 atoms): 884 s on 16 vCPUs (AMD EPYC).", "rev-vdW-DF2 relaxation of a slab in our DFT code (64 atoms): 27 s on 16 vCPUs (AMD EPYC).", "rev-vdW-DF2 single point on a slab in our DFT code, with a search for lower electronic states, 3 runs (64 to 69 atoms): 21 to 330 s each on 16 vCPUs (AMD EPYC).", "r²SCAN+rVV10 single point on a slab in our DFT code, with a search for lower electronic states, 2 runs (64 to 69 atoms): 103 to 136 s each on 16 vCPUs (AMD EPYC).", "optB88-vdW single point on a slab in our DFT code, with a search for lower electronic states, 2 runs (64 to 69 atoms): 43 to 56 s each on 16 vCPUs (AMD EPYC).", "RPBE single point on a slab in our DFT code, with a search for lower electronic states, 2 runs (64 to 69 atoms): 26 to 51 s each on 16 vCPUs (AMD EPYC).", "searches for saddles and their ends with a learned potential, and not DFT (69 atoms): 18 s on one shared H100.", "rev-vdW-DF2 force constants of an adsorbate by finite differences in our DFT code (69 atoms): 326 s on 16 vCPUs (AMD EPYC)."]}